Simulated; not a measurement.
{"formula": "Y8NTe3S3", "space_group": "R-3m", "property": "optical response and colour of a metal", "method": {"name": "r²SCAN+rVV10", "program": "dft", "known_error": "In our tests on 21 metals, its reflectance near 633 nm missed the measured one by 4 percentage points in the median, but by 19 to 28 in copper, TiN and AuAl₂, and in an earlier test by 38 in VN."}, "notes": ["The spectrum is that of independent particles, without local fields or spin–orbit coupling. The free electrons' damping isn't calculated, but taken as 0.1 eV. The transitions between bands are smeared by 0.1 eV, and their lifetimes, which would smooth peaks and dips, are left out.", "A reflectance is a flat surface's at normal incidence, and the colour is that of its mirror reflection in daylight. They and ε are means over polarisations. The film is free-standing and has that mean ε, and the sunlight is AM1.5G. The sphere is far smaller than the wavelength, and a value for a range is a mean over photon energy.", "The lowest plasmon is taken as the first energy at which ε₁ rises through zero with an ε₂ under 2, or under 5 if that zero is sharp. The strongest peak of energy loss can lie far higher. Over 8 eV ε₁ often grazes zero, so the plasmon can be many eV wide, and another zero could have counted. Its energy hasn't been tested against measurement."], "structure": {"cell": {"a": 7.923, "c": 20.756}, "sites": [["Y", "6c", 0, 0, 0.2665], ["Y", "18h", 0.1519, 0.8481, 0.0645], ["N", "3a", 0, 0, 0], ["Te", "9d", 0.5, 0, 0.5], ["S", "9e", 0.5, 0, 0]], "relaxed_in": "r²SCAN+rVV10", "starting_structure": "a calculated one from the Alexandria database"}, "values": {"unscreened_plasma_energy_of_free_electrons_eV": 2.21, "least_unscreened_plasma_energy_over_polarisations_eV": 1.05, "polarisation_of_plasmon_and_onset": "across c", "lowest_plasmon_eV": 16.21, "interband_onset_eV": null, "reflectance_percent": {"450 nm": 32, "550 nm": 42, "633 nm": 47, "650 nm": 48}, "permittivity_at_633_nm": {"ε1": 0.28, "ε2": 10}, "interband_ε2": {"0.5 eV": 33, "0.75 eV": 32, "1 eV": 26, "1.25 eV": 20, "1.5 eV": 16, "2 eV": 10, "3 eV": 5.2, "5 eV": 5.8}, "colour_CIELAB": {"L*": 71, "a*": 1, "b*": 13, "C*": 13}, "sunlight_absorbed_by_an_opaque_piece_percent": 52, "daylight_through_a_10_nm_film_percent": 44, "width_of_hyperbolic_range_eV": 0.0, "absorption_of_a_small_sphere_in_water_um2_per_um3": {"400 to 700 nm": 28, "700 to 1350 nm": 7.2}, "mean_interband_ε2_from_800_to_2500_nm": 26}, "ground_state": {"method": "r²SCAN+rVV10", "program": "dft", "energy_above_hull_meV_per_atom": 123, "magnetic_order": "none"}, "notes_on_the_results": {"notes": ["The free electrons' plasma energy is 2.21 eV (2.6 across c and 1.0 along c). The plasmon is given for light polarised across c, where the crystal conducts best. That polarisation's ε₁ first rises through zero at 0.39 eV, but with an ε₂ of 46 that is too damped to count as a plasmon. The lowest zero that is sharp, or has little loss, is the plasmon at 16.21 eV.", "Up to 8 eV, the mean ε₂ of the transitions between bands has local peaks of 37 at 0.8 eV and 6.9 at 6.2 eV. For light polarised across c, the ε₂ of the transitions between bands is already over 1 at 0.3 eV, the lowest energy that is looked at, so no onset is given. A clear window, in which it stays under 1 just above the plasmon, is looked for only where the plasmon lies under 5 eV.", "At 633 nm, by axis, ε is −3.2 + 8.1i across c and 7.3 + 15i along c. Depending on the polarisation, it reflects 49% across c and 43% along c, a contrast of 6 points.", "Between 0.5 and 5 eV, a small sphere of it in water absorbs with its most prominent peak at 2.76 eV, where its cross-section for each volume is 33 μm² per μm³ and ε is 0.59 + 4.5i for the polarisation that absorbs most. By 5 eV that cross-section has risen further, to 40. The sphere's plasmon needs ε₁ near −3.5 and a small ε₂.", "From 0.87 eV to 2.62 eV, ε₁ is negative for one polarisation and positive for another, and that is the widest of several such stretches. But to count as hyperbolic it has to be larger in size than ε₂ in both, and no such range is 0.05 eV wide. Within that stretch it comes nearest at 1.71 eV, where ε is −5.9 + 10i across c and 7.3 + 13i along c."]}, "run_times": {"this_property": ["r²SCAN+rVV10 single point with independent-particle optics (15 atoms, 196 k-points, 224 bands, k·p interpolation between the k-points): 70 s on 16 vCPUs (Intel Xeon)."]}}